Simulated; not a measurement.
{"formula": "K3Pb2PaS6", "space_group": "C2/m", "property": "lattice thermal conductivity", "of": {"temperature_K": 300}, "method": {"name": "the phonons' Boltzmann equation with three-phonon, four-phonon and isotope scattering, and wave-like tunnelling between branches, on forces from r²SCAN+rVV10", "program": "The DFT code, phono3py 4.13 and FourPhonon 1.3, with our own scripts for the force constants", "known_error": "In our test of r²SCAN near 300 K on 7 crystals with such strongly damped phonons, it was typically a factor of 1.4 from the measured value, and mostly too low."}, "notes": ["The crystal is taken as perfectly ordered, and any mixing of its elements on one kind of site, as in a solid solution, would usually lower the conductivity, and greatly if their masses differ widely.", "The conductivity is a mean over directions, for the perfect lattice as it is at 0 K, whether or not that survives to this temperature.", "The force constants were fitted to the forces in 118 randomly displaced supercells, with Born charges found by perturbation theory with r²SCAN.", "The strongest bonds set the cubic forces' share, which says little of a loosely held atom.", "The carriers' medians are weighted by the heat that each mode carries, and that of the free path needn't be the product of the other two. These medians follow whichever modes still carry the heat, so more scattering can raise them.", "Branches are counted from the lowest at each wavevector.", "The phonons' mesh has 810 wavevectors, and a listed mode's share of the heat is that of all its equivalent wavevectors together. The modes nearest Γ also stand for the longer waves that the mesh misses, so their shares, and those of the lowest frequencies, depend on the mesh.", "Tunnelling between branches is in the conductivity, and is left out of the shares of the heat and of the medians.", "Pa is taken as one isotope, and the defects that radioactive decay leaves in a real crystal, which lower its conductivity, are left out.", "Wavevectors q are in the reciprocal axes of the conventional cell.", "The vibrations are calculated without spin–orbit coupling, which can shift them with such heavy atoms.", "The remaining notes are on the crystal's structure and ground state.", "Few compounds of Pa have been made, so a missing competing phase is likelier than usual.", "Without spin–orbit coupling, the gap in r²SCAN+rVV10 of a compound of Pb, Bi or Po can be far wider than the real one, as it is in PbTe and Bi₂Te₃.", "With spin–orbit coupling a gap in r²SCAN+rVV10 is usually too narrow, so it needn't be nearer the real one than the gap without."], "caution": "Some of these results are doubtful; see the notes after them.", "structure": {"cell": {"a": 7.301, "b": 12.615, "c": 7.555, "beta": 108.76}, "sites": [["K", "2a", 0, 0, 0], ["K", "4g", 0, 0.3242, 0], ["Pb", "4h", 0, 0.1653, 0.5], ["Pa", "2d", 0, 0.5, 0.5], ["S", "4i", 0.2698, 0, 0.712], ["S", "8j", 0.2214, 0.3485, 0.7102]], "relaxed_in": "r²SCAN+rVV10", "starting_structure": "a calculated one from the Alexandria database"}, "values": {"conductivity_W_per_m_K": 1.3, "conductivity_by_axis_W_per_m_K": {"a": 1.5, "b": 1.4, "c": 1.0}, "principal_conductivities_W_per_m_K": [0.97, 1.4, 1.5], "isotopically_pure_conductivity_W_per_m_K": 1.3, "conductivity_in_100_nm_grains_W_per_m_K": 1.0, "conductivity_by_axis_within_one_100_nm_grain_W_per_m_K": {"a": 1.2, "b": 1.1, "c": 0.78}, "frequency_below_which_heat_is_carried_in_100_nm_grains_cm-1": {"50%": 38, "90%": 167}, "percent_of_heat_by_the_lowest_three_branches_in_100_nm_grains": 66, "lattice_thermal_diffusivity_mm2_per_s": 0.91, "isochoric_heat_capacity_MJ_per_m3_K": 1.43, "heat_carriers": {"median_free_path_nm": 23, "median_speed_km_per_s": 1.8, "median_lifetime_ps": 10, "percent_of_heat_capacity_that_carries_half_the_heat": 0.71}, "frequency_below_which_heat_is_carried_cm-1": {"50%": 30, "90%": 127}, "percent_of_heat_by_frequency_cm-1": {"0 to 20": 25, "20 to 40": 39, "40 to 60": 13, "60 to 80": 6, "80 to 100": 4, "100 to 120": 3, "120 to 140": 1, "140 to 160": 1, "160 to 180": 2, "180 to 200": 2, "over 200": 4}, "percent_of_heat_by_branch": {"1": 32, "2": 20, "3": 23, "4": 1, "5": 1, "6": 2, "7 to 36": 21}, "modes_that_carry_the_most_heat": [{"branch": 3, "at": "q = (1/9, 0, 0)", "equivalent_wavevectors": 2, "frequency_cm-1": 20, "speed_km_per_s": 3.8, "lifetime_ps": 45, "percent_of_heat": 3.4}, {"branch": 3, "at": "q = (0, 0, 1/9)", "equivalent_wavevectors": 2, "frequency_cm-1": 18, "speed_km_per_s": 3.3, "lifetime_ps": 60, "percent_of_heat": 3.3}, {"branch": 1, "at": "q = (0, 1/5, 1/9)", "equivalent_wavevectors": 4, "frequency_cm-1": 14, "speed_km_per_s": 2.2, "lifetime_ps": 77, "percent_of_heat": 3.2}, {"branch": 3, "at": "q = (0, 1/5, 0)", "equivalent_wavevectors": 2, "frequency_cm-1": 21, "speed_km_per_s": 3.9, "lifetime_ps": 27, "percent_of_heat": 2.2}, {"branch": 1, "at": "q = (1/9, 0, −1/9)", "equivalent_wavevectors": 2, "frequency_cm-1": 10, "speed_km_per_s": 1.8, "lifetime_ps": 130, "percent_of_heat": 2.2}, {"branch": 1, "at": "q = (1/9, 1/5, 0)", "equivalent_wavevectors": 4, "frequency_cm-1": 13, "speed_km_per_s": 1.8, "lifetime_ps": 63, "percent_of_heat": 1.9}, {"branch": 3, "at": "q = (1/9, 1/5, −1/9)", "equivalent_wavevectors": 4, "frequency_cm-1": 29, "speed_km_per_s": 3.6, "lifetime_ps": 15, "percent_of_heat": 1.6}, {"branch": 1, "at": "q = (0, 1/5, 0)", "equivalent_wavevectors": 2, "frequency_cm-1": 8, "speed_km_per_s": 1.5, "lifetime_ps": 120, "percent_of_heat": 1.5}], "heat_capacity_weighted_anharmonic_linewidth_percent_of_frequency": 4.2, "cubic_forces_at_classical_thermal_displacements_percent_of_harmonic": 21, "four_phonon_percent_of_heat_carrying_phonons_scattering": 9, "tunnelling_percent_of_conductivity": 16}, "ground_state": {"method": "r²SCAN+rVV10", "program": "dft", "energy_above_hull_meV_per_atom": 0, "magnetic_order": "none"}, "notes_on_the_results": {"notes": ["The direction of the lowest principal value lies 2° from the normal to a and b.", "The conductivity would be 9% higher without four-phonon scattering, and unchanged in the relaxation-time approximation.", "Our own correction for the longest sound waves, which phono3py's mesh samples poorly, gives 11% of the conductivity.", "The grains' walls are taken to scatter every phonon. The conductivity in grains includes 0.21 W/(m K) of tunnelling, which was calculated again with the walls' scattering added to the modes' widths. The values by axis within one grain include tunnelling.", "Tunnelling isn't calculated again for the mean values without four-phonon scattering and with one isotope of each element, but is held at 0.21 W/(m K).", "By the fitted force constants, the lowest optical mode at Γ is 55 cm⁻¹, moving the atoms mostly along c, with 96% of its kinetic energy on Pb; and the lowest mode of the waves that double the cell, at q = (0, 0, 1/2), is 32 cm⁻¹, moving the atoms mostly along a, with 72% of its kinetic energy on Pb and 19% on Pa. Under 40 cm⁻¹ the fit can be off by tens of cm⁻¹, and can hide a weak instability. A mode can be low because its atoms are heavy, so these shares needn't show which atom is held most loosely.", "At 300 K its phonons are strongly damped. Heat then also shifts their frequencies, which is left out, and can change the value by a third or more.", "A separate calculation of its harmonic spectrum, by frozen waves, found no imaginary mode at its own wavevectors."]}, "run_times": {"this_property": ["Drawing of randomly displaced supercells: 1 s on 4 vCPUs (Intel Xeon).", "r²SCAN+rVV10 single point, 122 runs: from 9 s (36 atoms, 6 k-points) to 75 s (60 atoms, 6 k-points) on 16 vCPUs (Intel Xeon), summing to 39 min.", "r²SCAN DFPT permittivity and Born charges with their ground state (12 atoms, 60 k-points, 96-point k-mesh for the field's response in a reduced basis, 384-point k-mesh for the sum of the electric susceptibility): 4.5 min on 16 vCPUs (Intel Xeon).", "phono3py and FourPhonon, phonon Boltzmann transport with three-phonon scattering and randomly sampled four-phonon processes, after a fit of force constants to given forces (12 atoms, 810 three-phonon q-points): 8.9 min on 16 vCPUs (AMD EPYC).", "Together these used 14 vCPU-hours."]}}